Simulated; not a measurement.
{"formula": "Ni5AsSe2", "space_group": "I4/mmm", "property": "electric field gradients and quadrupole couplings", "method": {"name": "r²SCAN+rVV10", "program": "our DFT code", "known_error": "In our tests on 74 crystals, none a known magnet or with a U, 83 quadrupole couplings lay typically 10% from the measured ones, but small ones can be far off, and in four salts with nearly degenerate d orbitals Fe's Mössbauer splittings were mostly 1.6 to 3 times too large."}, "notes": ["The gradients are for atoms at rest. Vzz is the tensor's principal value of largest size. A coupling is the size of eQVzz/h, for the isotope's tabulated quadrupole moment Q (Stone, IAEA, INDC(NDS)-0833, 2021). A site's number counts its element's sites in the structure's order.", "The gradients are those of the magnetic state, whose order, uneven filling of the orbitals or slight distortion can give a site a gradient or an asymmetry that the structure's symmetry forbids. Where it makes a site's atoms differ, the largest is given. An NQR line leaves out the hyperfine field of that order, which would split it."], "caution": "Some of these results are doubtful; see the notes after them.", "structure": {"cell": {"a": 3.619, "c": 17.586}, "sites": [["Ni", "2a", 0, 0, 0], ["Ni", "8g", 0, 0.5, 0.0965], ["As", "2b", 0, 0, 0.5], ["Se", "4e", 0, 0, 0.1789]], "relaxed_in": "r²SCAN+rVV10", "starting_structure": "a calculated one from the Alexandria database"}, "values": {"sites": {"Ni1": {"Vzz_1e21_V_per_m2": -2.63, "asymmetry": 0.0, "isotope": "61Ni", "quadrupole_coupling_size_MHz": 10.3, "highest_NQR_line_MHz": 5.14}, "Ni2": {"Vzz_1e21_V_per_m2": 2.49, "asymmetry": 0.09, "isotope": "61Ni", "quadrupole_coupling_size_MHz": 9.76, "highest_NQR_line_MHz": 4.89}, "As": {"Vzz_1e21_V_per_m2": -0.67, "asymmetry": 0.0, "Vzz_axis": "along c", "isotope": "75As", "quadrupole_coupling_size_MHz": 5.04, "highest_NQR_line_MHz": 2.52}, "Se": {"Vzz_1e21_V_per_m2": -0.73, "asymmetry": 0.0}}}, "ground_state": {"method": "r²SCAN+rVV10", "program": "our DFT code", "energy_above_hull_meV_per_atom": 23, "magnetic_order": "ferromagnetic", "kind_of_order_is_decided_in_this_method": false}, "notes_on_the_results": {"notes": ["At As, a coarser mesh of k-points changes the gradient by 5%.", "By Löwdin's projections, As's p orbital along the axis of Vzz holds 1.28 electrons, and the two across it 1.27 each on average. These counts move charge from anions to cations, so they compare only between sites with like neighbours, and to about 0.03 electron. In our tests an imbalance of under 0.2 electron followed the gradient poorly.", "The gradient at Ni1 and Ni2 is less sure than the known error says. In our repeats of gradients over 0.3 × 10²¹ V/m² that passed our other checks, our DFT code's and VASP's sizes differed by over a quarter at 17 of 48 sites of Ni and 12 of 44 of Ir, against 4% of all others.", "At Ni1, Ni2 and Se, a coarser mesh of k-points may change the gradient by up to a quarter, or by 0.04 × 10²¹ V/m² where it is small.", "The remaining notes are on the crystal's structure and ground state.", "The magnetic order is undecided, since the lowest states are too close to rank with confidence. DFT often gives a metal weak moments that the real one lacks, so this one's may not be real."]}, "run_times": {"this_property": ["Our DFT code, r²SCAN+rVV10 single point with electric field gradients, 2 runs (8 atoms, spin-polarised): 39 s (1,600 k-points) and 2.1 min (3,456 k-points) on 16 vCPUs (AMD EPYC).", "Our DFT code, r²SCAN+rVV10 single point (8 atoms, 784 k-points, spin-polarised): 33 s on 16 vCPUs (AMD EPYC).", "Together these used 53 vCPU-minutes."]}}